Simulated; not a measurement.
{"formula": "HgGa2Po4", "space_group": "I-4", "property": "electric field gradients and quadrupole couplings", "method": {"name": "r²SCAN+rVV10", "program": "dft", "known_error": "These runs use's own PAW data, which differ from the ground state's."}, "notes": ["The gradients are for atoms at rest. Vzz is the tensor's principal value of largest size. A coupling is the size of eQVzz/h, for the isotope's tabulated quadrupole moment Q (Stone, IAEA, INDC(NDS)-0833, 2021). A site's number counts its element's sites in the structure's order.", "Spin–orbit coupling is left out, which can move the gradients at and beside Hg and Po. In our tests it moved some heavy elements' by next to nothing, and Bi's in Bi₂Se₃ by over half.", "We haven't compared a gradient at Hg and Po with measurement, so the known error doesn't cover it.", "The remaining notes are on the crystal's structure and ground state.", "Nearly all the compounds of Po from which the hull is built are copies of like elements' compounds, so a missing competing phase is likelier than usual.", "Without spin–orbit coupling, the gap in r²SCAN+rVV10 of a compound of Pb, Bi or Po can be far wider than the real one, as it is in PbTe and Bi₂Te₃.", "With spin–orbit coupling a gap in r²SCAN+rVV10 is usually too narrow, so it needn't be nearer the real one than the gap without."], "structure": {"cell": {"a": 6.308, "c": 12.156}, "sites": [["Hg", "2a", 0, 0, 0], ["Ga", "2b", 0, 0, 0.5], ["Ga", "2c", 0, 0.5, 0.25], ["Po", "8g", 0.2177, 0.2559, 0.6412]], "relaxed_in": "r²SCAN+rVV10", "starting_structure": "a guess, made by putting other elements into another crystal's structure, with its cell estimated from like compounds, by learned potentials and a fit to DFT's volumes"}, "values": {"sites": {"Hg": {"Vzz_1e21_V_per_m2": 0.38, "asymmetry": 0.0, "Vzz_axis": "along c", "isotope": "201Hg", "quadrupole_coupling_size_MHz": 3.57, "highest_NQR_line_MHz": 1.78}, "Ga1": {"Vzz_1e21_V_per_m2": -1.08, "asymmetry": 0.0, "isotope": "69Ga", "quadrupole_coupling_size_MHz": 4.45, "highest_NQR_line_MHz": 2.22}, "Ga2": {"Vzz_1e21_V_per_m2": 1.67, "asymmetry": 0.0, "isotope": "69Ga", "quadrupole_coupling_size_MHz": 6.89, "highest_NQR_line_MHz": 3.44}, "Po": {"Vzz_1e21_V_per_m2": -41.8, "asymmetry": 0.61}}}, "ground_state": {"method": "r²SCAN+rVV10", "program": "dft", "energy_above_hull_meV_per_atom": 0, "magnetic_order": "none"}, "run_times": {"this_property": ["r²SCAN+rVV10 single point with electric field gradients (7 atoms, 144 k-points): 18 s on 4 vCPUs (Intel Xeon)."]}}